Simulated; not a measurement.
{"formula": "BeTe", "space_group": "R-3m", "property": "spin–orbit splittings at the band edges", "method": {"name": "r²SCAN with spin–orbit coupling", "program": "dft", "known_error": "In our tests on 11 semiconductors with no atom heavier than tellurium, r²SCAN's split-off energies were typically 5% under the measured ones (in Carrier and Wei, arXiv:cond-mat/0403409), while its gaps are usually too narrow, and its spin splittings have had only one test against measurement (Sakano et al., arXiv:1205.3005)."}, "notes": ["The bands, and so the gap, were made self-consistent with spin–orbit coupling, with no atom moved.", "The crystal has an inversion, which with time reversal keeps every level twofold, so no band's spins are split.", "Coordinates of k are in the reciprocal axes of the conventional cell.", "The remaining notes are on the crystal's structure and ground state.", "The gap in r²SCAN+rVV10 is typically 20 to 30% too narrow, by our tests.", "With spin–orbit coupling a gap in r²SCAN+rVV10 is usually too narrow, so it needn't be nearer the real one than the gap without."], "caution": "Some of these results are doubtful; see the notes after them.", "values": {"r²SCAN_gap_without_the_coupling_eV": 2.23, "r²SCAN_gap_with_the_coupling_eV": 1.93, "valence_top_at": "Γ", "conduction_bottom_at": "zone-boundary point k = (0, 0.5, 1)", "valence_spin_splitting_meV": 0, "valence_spin_splitting_coefficient_α_eV_Å": 0, "conduction_spin_splitting_meV": 0, "conduction_spin_splitting_coefficient_α_eV_Å": 0}, "measured": ["Measured on BeTe (zinc blende, F-43m): band gap 2.8 eV (300 K, indirect, optical reflection).", "Measured on BeTe (F-43m): band gap 2.8 eV (indirect)."], "structure": {"cell": {"a": 3.953, "c": 20.874}, "sites": [["Be", "6c", 0, 0, 0.1279], ["Te", "6c", 0, 0, 0.2485]], "relaxed_in": "r²SCAN+rVV10", "starting_structure": "a calculated one from the Alexandria database"}, "ground_state": {"method": "r²SCAN+rVV10", "program": "dft", "energy_above_hull_meV_per_atom": 109, "magnetic_order": "none"}, "notes_on_the_results": {"notes": ["Without the coupling, the valence edge at Γ has three levels within 447 meV. With it, the second pair of levels there lies 254 meV lower than the first, and the third 1.15 eV lower. The closest fit to one threefold level has a split-off energy of 950 meV. That doesn't count as a value, since levels so far apart may be unrelated, and fit by chance.", "Without the coupling, the conduction edge isn't a threefold level that lies clear of the other bands, so it gets no split-off energy.", "The remaining notes are on the crystal's structure and ground state.", "The crystal lies 109 meV per atom above another structure of this formula, one from the Materials Project in space group F-43m."]}, "run_times": {"this_property": ["r²SCAN single point, 2 runs (4 atoms): 5 s (108 k-points) and 7 s (500 k-points) on 4 vCPUs (AMD EPYC).", "r²SCAN single point with band energies, 5 runs (4 atoms, 108 k-points): from 5 s (bands at 18 k-points) to 7 s (bands at 80 k-points) on 4 vCPUs (AMD EPYC), summing to 29 s.", "r²SCAN+SOC single point with band energies (4 atoms, 108 k-points, with a search for the band edges over many further k-points): 6 s on 16 vCPUs (AMD EPYC).", "Together these used 4.3 vCPU-minutes."]}}